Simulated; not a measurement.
{"formula": "Y2Ni4Ga3Ge", "space_group": "P-4m2", "property": "electric field gradients and quadrupole couplings", "method": {"name": "r²SCAN", "program": "our DFT code", "known_error": "In our tests on 74 crystals, none a known magnet or with a U, 83 quadrupole couplings lay typically 10% from the measured ones, but small ones can be far off, and in four salts with nearly degenerate d orbitals Fe's Mössbauer splittings were mostly 1.6 to 3 times too large."}, "notes": ["The gradients are for atoms at rest. Vzz is the tensor's principal value of largest size. A coupling is the size of eQVzz/h, for the isotope's tabulated quadrupole moment Q (Stone, IAEA, INDC(NDS)-0833, 2021). A site's number counts its element's sites in the structure's order.", "The gradients are those of the magnetic state, whose order, uneven filling of the orbitals or slight distortion can give a site a gradient or an asymmetry that the structure's symmetry forbids. Where it makes a site's atoms differ, the largest is given. An NQR line leaves out the hyperfine field of that order, which would split it."], "caution": "Some of these results are doubtful; see the notes after them.", "structure": {"cell": {"a": 4.059, "c": 9.677}, "sites": [["Y", "2g", 0, 0.5, 0.2502], ["Ni", "1a", 0, 0, 0], ["Ni", "1b", 0.5, 0.5, 0], ["Ni", "2g", 0, 0.5, 0.6289], ["Ga", "1c", 0.5, 0.5, 0.5], ["Ga", "2g", 0, 0.5, 0.8718], ["Ge", "1d", 0, 0, 0.5]], "relaxed_in": "r²SCAN", "starting_structure": "a calculated one from the Alexandria database"}, "values": {"sites": {"Y": {"Vzz_1e21_V_per_m2": 2.68, "asymmetry": 0.56}, "Ni1": {"Vzz_1e21_V_per_m2": -2.1, "asymmetry": 0.0, "isotope": "61Ni", "quadrupole_coupling_size_MHz": 8.21, "highest_NQR_line_MHz": 4.11}, "Ni2": {"Vzz_1e21_V_per_m2": -1.75, "asymmetry": 0.0, "isotope": "61Ni", "quadrupole_coupling_size_MHz": 6.87, "highest_NQR_line_MHz": 3.43}, "Ni3": {"Vzz_1e21_V_per_m2": 1.41, "asymmetry": 0.17, "isotope": "61Ni", "quadrupole_coupling_size_MHz": 5.54, "highest_NQR_line_MHz": 2.78}, "Ga1": {"Vzz_1e21_V_per_m2": -5.47, "asymmetry": 0.0, "Vzz_axis": "along c", "isotope": "69Ga", "quadrupole_coupling_size_MHz": 22.6, "highest_NQR_line_MHz": 11.3}, "Ga2": {"Vzz_1e21_V_per_m2": -1.12, "asymmetry": 0.37, "Vzz_axis": "along c (towards a neighbouring Ni)", "isotope": "69Ga", "quadrupole_coupling_size_MHz": 4.63, "highest_NQR_line_MHz": 2.37}, "Ge": {"Vzz_1e21_V_per_m2": -5.42, "asymmetry": 0.0, "isotope": "73Ge", "quadrupole_coupling_size_MHz": 25.7, "highest_NQR_line_MHz": 4.28}}}, "ground_state": {"method": "r²SCAN", "program": "our DFT code", "energy_above_hull_meV_per_atom": 35, "magnetic_order": "ferromagnetic", "kind_of_order_is_decided_in_this_method": false}, "notes_on_the_results": {"notes": ["By Löwdin's projections, Ga1's p orbital along the axis of Vzz holds 0.95 electrons, and the two across it 0.74 each on average; Ga2's p orbital along the axis of Vzz holds 0.89 electrons, and the two across it 0.90 each on average. These counts move charge from anions to cations, so they compare only between sites with like neighbours, and to about 0.03 electron. In our tests such counts followed large changes of a gradient, but not always those of about 10%.", "The gradient at Ni1, Ni2 and Ni3 is less sure than the known error says. In our repeats of gradients over 0.3 × 10²¹ V/m² that passed our other checks, our DFT code's and VASP's sizes differed by over a quarter at 17 of 48 sites of Ni and 12 of 44 of Ir, against 4% of all others.", "At Y, Ni1, Ni2, Ni3 and Ge, a coarser mesh of k-points may change the gradient by up to a quarter, or by 0.04 × 10²¹ V/m² where it is small.", "The remaining notes are on the crystal's structure and ground state.", "The magnetic order is undecided, since the lowest states are too close to rank with confidence. DFT often gives a metal weak moments that the real one lacks, so this one's may not be real."]}, "run_times": {"this_property": ["Our DFT code, r²SCAN single point with electric field gradients, 2 runs (10 atoms, spin-polarised): 64 s (1,152 k-points) and 1.7 min (2,352 k-points) on 16 vCPUs (AMD EPYC).", "Our DFT code, r²SCAN single point (10 atoms, 576 k-points, spin-polarised): 54 s on 16 vCPUs (AMD EPYC).", "Together these used 59 vCPU-minutes."]}}